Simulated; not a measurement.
{"formula": "TaGe2", "space_group": "P6_222", "property": "surface energy and work function", "of": {"face": "(0 0 0 1)", "termination": "TaGe2, with TaGe2 at 2.25 Å beneath it as cut"}, "method": {"name": "r²SCAN on a slab", "program": "dft", "known_error": "In our r²SCAN tests, work functions were 0.2 eV too low on average and up to 0.7 (37 faces of 16 crystals), and five elements' mean surface energies within 21% of measurement; compounds' are untested."}, "notes": ["The surface stress is rough: in our test on one face of a metal, it went from 0.8 to 1.9 N/m with the mesh and the thickness.", "The cut breaks 18.7 Ta–Ge (2.67 Å), 9.3 Ge–Ge (2.65 Å) and 9.3 Ta–Ta (3.35 Å) bonds per nm², for the two new faces together.", "The slab is bare and stoichiometric. A learned potential (PET-OMat) chose its cut and starting positions, from which r²SCAN relaxed it. A reconstruction may have been missed, and no other thickness was tried.", "The values leave out spin–orbit coupling."], "values": {"surface_energy_J_per_m2": 1.86, "work_function_eV": 4.43, "tensile_surface_stress_averaged_over_directions_N_per_m": 3.2, "outer_atoms_move_out_from_slab_middle_A": {"Ta": -0.13, "Ge": 0.24}}, "structure": {"cell": {"a": 4.973, "c": 6.737}, "sites": [["Ta", "3c", 0.5, 0, 0], ["Ge", "6i", 0.1634, 0.3268, 0]], "relaxed_in": "r²SCAN", "starting_structure": "a measured one from the Crystallography Open Database", "slab": {"atoms": 18, "thickness_A": 13.5, "surface_cell": {"a": 4.97, "b": 4.97, "gamma": 120.0}}}, "ground_state": {"method": "r²SCAN", "program": "dft", "energy_above_hull_meV_per_atom": 26, "magnetic_order": "none"}, "run_times": {"this_property": ["The learned potential PET-OMat, screening and relaxations of candidate slabs, 3 runs (at most 112 atoms): from 22 s (1 face) to 2.9 min (14 faces) on 16 vCPUs, summing to 4.0 min.", "r²SCAN relaxation in a fixed cell, 4 runs (cell with vacuum): from 2.9 min (18 atoms, 64 k-points, 7 steps) to 23 min (54 atoms, 24 k-points, 7 steps) on 16 vCPUs, summing to 39 min.", "r²SCAN single point, 5 runs: from 22 s (18 atoms, 121 k-points, cell with vacuum) to 6.2 min (54 atoms, 55 k-points, cell with vacuum) on 16 vCPUs, summing to 12 min.", "r²SCAN single point, 3 runs (9 atoms): from 20 s (1,210 k-points) to 78 s (1,584 k-points) on 4 vCPUs (AMD EPYC), summing to 2.7 min.", "Together these used 15 vCPU-hours.", "These runs were for 4 cuts of its faces together."]}}